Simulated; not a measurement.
{"material": "amorphous Sc₀.₅Y₀.₅O₁.₀₉N₀.₂₇ on GaN", "family": "amorphous insulators on GaN and silicon carbide", "design": {"channel": "GaN", "host": "Y", "guest": "Sc", "share": 0.5, "nitrogen": 0.2}, "what": "one cell of amorphous Sc₀.₅Y₀.₅O₁.₀₉N₀.₂₇", "formula": "Sc22Y22N12O48", "method": "Quenched from the melt with the learned potential PET-MAD, which also gave the vibrations, and relaxed with its cell in r²SCAN (our DFT code). The gap with vibrations is from one snapshot, so its difference from the gap at rest is noisy. A gap is at Γ. It passes over one filled level for every 20 anions, and up to as many empty ones that are spread over fewer than ten atoms. The optical permittivity is from r²SCAN in VASP.", "check_against_measurements": {"summary": "Barriers for holes were compared with 18 photoemission values from three groups, mostly of simple oxides on GaN. A change of insulator within one group's values was 0.63 eV off, against 1.03 eV for predicting no change, but among the metal oxides alone it was hardly better than predicting no change. Barriers for electrons failed the same check (1.6 eV off, no better than no change), and oxynitrides, the interface's own dipole and the other properties are unchecked.", "properties": {"barrier for holes": {"bar": "missed, with an error in a change of 0.63 eV, where 0.5 was allowed and predicting no change gives 1.03", "least_change_taken_as_resolved": "0.65 eV"}}, "failed": {"barrier for electrons": "an error in a change of 1.63 eV, against a bar of 0.50 and 1.60 for predicting no change"}}, "known_limit": "Against 12 measured cases on GaN and SiC, ten of this method's conduction edges were within about 0.8 eV, as often high as low. MgO's was about 3 eV too low, and that of an oxide of Al and Ti 1.5 eV too high. So a change in the barrier for electrons between insulators was no better than predicting none.", "caveats": ["By our own rule, a cell is partly crystallised if its cations' strongest Bragg peak is over half a perfect crystal's. Glassy ones have 0.15 to 0.4 of it, and some lie between.", "The hybrid's gaps of these glasses can miss those of real films by about 2 eV either way. Silica's is 9.9 eV against a measured 8.9 (Afanas'ev and Stesmans, 2000), and MgO's barriers on GaN are 2.3 eV for holes and 0.1 for electrons, against a measured 1.2 and 2.8 (Supardan and colleagues, 2019)."], "quench_ps": 13.8, "partly_crystallised": false, "density_g_cm3": 4.294, "optical_permittivity_zz": 4.359, "gap_ev": {"r2scan": 3.15, "hse06": 3.978, "dielectric_dependent_pbe0": 4.553, "dielectric_dependent_pbe0_with_vibrations": 4.334}, "cations": {"Sc": {"anions_around": 5.273, "median_bond_angstrom": 2.113}, "Y": {"anions_around": 5.955, "median_bond_angstrom": 2.289}}, "largest_force_left_ev_angstrom": 0.052, "structure_from_learned_potential": {"lattice_angstrom": [[11.484, 0.0, 0.0], [0.0, 11.484, 0.0], [0.0, 0.0, 11.484]], "sites_fractional": [["O", 0.3638, 0.1509, 0.4024], ["O", 0.4901, 0.2775, 0.9418], ["Sc", 0.536, 0.4104, 0.5817], ["O", 0.047, 0.9561, 0.7137], ["Sc", 0.2952, 0.2397, 0.2592], ["Y", 0.5741, 0.1754, 0.0845], ["O", 0.4936, 0.8411, 0.8906], ["O", 0.6084, 0.2931, 0.7253], ["Y", 0.6845, 0.6391, 0.6851], ["O", 0.7341, 0.8324, 0.8227], ["O", 0.5517, 0.7838, 0.6413], ["Y", 0.6073, 0.42, 0.8775], ["Y", 0.859, 0.9504, 0.11], ["Y", 0.9136, 0.82, 0.7557], ["O", 0.9576, 0.3834, 0.0719], ["Sc", 0.847, 0.234, 0.0368], ["Sc", 0.3762, 0.6477, 0.6083], ["N", 0.4666, 0.5305, 0.4476], ["Y", 0.0947, 0.1502, 0.0948], ["O", 0.2955, 0.4606, 0.9157], ["Sc", 0.7635, 0.7207, 0.9683], ["Y", 0.8386, 0.5467, 0.4437], ["Sc", 0.662, 0.8645, 0.5308], ["Sc", 0.2624, 0.2396, 0.5208], ["O", 0.0865, 0.7192, 0.7601], ["Y", 0.3353, 0.6889, 0.2034], ["O", 0.1844, 0.621, 0.3121], ["O", 0.3176, 0.4977, 0.1944], ["Y", 0.911, 0.4863, 0.9113], ["O", 0.2865, 0.7436, 0.0238], ["O", 0.6959, 0.8439, 0.0722], ["Y", 0.344, 0.9248, 0.9827], ["O", 0.5743, 0.0503, 0.7943], ["Sc", 0.2079, 0.8372, 0.7056], ["O", 0.0408, 0.2084, 0.9216], ["O", 0.7036, 0.5186, 0.301], ["Y", 0.35, 0.945, 0.4446], ["Sc", 0.7178, 0.1723, 0.8055], ["O", 0.7148, 0.4763, 0.5829], ["O", 0.2065, 0.0953, 0.2352], ["O", 0.5094, 0.7441, 0.2516], ["Sc", 0.1189, 0.9489, 0.2874], ["Sc", 0.169, 0.3358, 0.8957], ["N", 0.7299, 0.2984, 0.169], ["Sc", 0.7897, 0.1508, 0.2886], ["O", 0.4488, 0.2909, 0.188], ["N", 0.2187, 0.5782, 0.5502], ["Sc", 0.8259, 0.4541, 0.1766], ["N", 0.3023, 0.9654, 0.7967], ["O", 0.0817, 0.5956, 0.0378], ["N", 0.2992, 0.8076, 0.5583], ["N", 0.0643, 0.9199, 0.4487], ["Y", 0.4356, 0.1934, 0.757], ["Sc", 0.7777, 0.298, 0.5689], ["O", 0.9385, 0.4127, 0.5494], ["O", 0.7762, 0.959, 0.2892], ["N", 0.7365, 0.096, 0.9768], ["Y", 0.9661, 0.0565, 0.5638], ["Y", 0.1383, 0.0717, 0.8266], ["Y", 0.1134, 0.4715, 0.1818], ["O", 0.9217, 0.8198, 0.9573], ["O", 0.8252, 0.1648, 0.673], ["O", 0.4993, 0.9989, 0.0737], ["Y", 0.5897, 0.3617, 0.2987], ["Sc", 0.5338, 0.1293, 0.4501], ["N", 0.2003, 0.3393, 0.3781], ["O", 0.2505, 0.2234, 0.8001], ["O", 0.8795, 0.2024, 0.4352], ["O", 0.8723, 0.6226, 0.7495], ["O", 0.8193, 0.5777, 0.0508], ["Sc", 0.3849, 0.4041, 0.0579], ["O", 0.7828, 0.3395, 0.8906], ["Sc", 0.4614, 0.9205, 0.722], ["Sc", 0.286, 0.4991, 0.4036], ["O", 0.4433, 0.0555, 0.5992], ["Sc", 0.6367, 0.9445, 0.9271], ["N", 0.6261, 0.2794, 0.4692], ["Sc", 0.1574, 0.7309, 0.4484], ["O", 0.9832, 0.6714, 0.4864], ["O", 0.2641, 0.8462, 0.3006], ["O", 0.1508, 0.981, 0.0049], ["Y", 0.1929, 0.6097, 0.8823], ["O", 0.2101, 0.309, 0.0917], ["O", 0.0773, 0.4646, 0.8125], ["Y", 0.4701, 0.6539, 0.8887], ["O", 0.9524, 0.4501, 0.3063], ["O", 0.8288, 0.911, 0.5721], ["O", 0.5436, 0.9415, 0.4205], ["N", 0.9213, 0.1264, 0.1665], ["Y", 0.0427, 0.5572, 0.6413], ["O", 0.5102, 0.5379, 0.7185], ["N", 0.9949, 0.8465, 0.2108], ["Sc", 0.5882, 0.6392, 0.3659], ["O", 0.6596, 0.6118, 0.8725], ["O", 0.603, 0.1196, 0.2774], ["Sc", 0.0207, 0.3151, 0.4318], ["O", 0.3243, 0.7001, 0.7717], ["O", 0.3907, 0.3113, 0.6085], ["N", 0.7212, 0.7162, 0.459], ["Y", 0.5942, 0.9187, 0.2305], ["O", 0.5056, 0.5176, 0.0178], ["Y", 0.8969, 0.8299, 0.3947], ["Y", 0.0772, 0.7879, 0.055], ["O", 0.0981, 0.1989, 0.5528]]}, "structure_after_r2scan": {"lattice_angstrom": [[11.492, 0.199, 0.043], [0.199, 11.574, 0.107], [0.043, 0.107, 11.289]], "sites_fractional": [["O", 0.3728, 0.1532, 0.3943], ["O", 0.4905, 0.2809, 0.9426], ["Sc", 0.5365, 0.4133, 0.5797], ["O", 0.0439, 0.9522, 0.7161], ["Sc", 0.2944, 0.2416, 0.2602], ["Y", 0.5764, 0.1755, 0.0864], ["O", 0.4914, 0.8543, 0.8882], ["O", 0.6009, 0.2992, 0.7222], ["Y", 0.6872, 0.6357, 0.6797], ["O", 0.7322, 0.8305, 0.8219], ["O", 0.55, 0.7846, 0.6495], ["Y", 0.6, 0.4244, 0.8738], ["Y", 0.8586, 0.9502, 0.1071], ["Y", 0.9123, 0.8177, 0.7519], ["O", 0.9586, 0.3811, 0.0609], ["Sc", 0.851, 0.2314, 0.0275], ["Sc", 0.3837, 0.6564, 0.6074], ["N", 0.4698, 0.5358, 0.444], ["Y", 0.0948, 0.1496, 0.1026], ["O", 0.2872, 0.4398, 0.9099], ["Sc", 0.7672, 0.7237, 0.9719], ["Y", 0.8461, 0.5454, 0.4416], ["Sc", 0.6618, 0.8644, 0.5383], ["Sc", 0.273, 0.2239, 0.531], ["O", 0.0861, 0.7148, 0.7645], ["Y", 0.3414, 0.6779, 0.2041], ["O", 0.191, 0.6149, 0.3169], ["O", 0.3209, 0.4882, 0.1982], ["Y", 0.8952, 0.4856, 0.899], ["O", 0.2964, 0.7438, 0.0236], ["O", 0.6958, 0.847, 0.0723], ["Y", 0.3422, 0.9257, 0.9912], ["O", 0.5678, 0.0567, 0.7832], ["Sc", 0.204, 0.8338, 0.708], ["O", 0.0298, 0.2015, 0.9268], ["O", 0.7085, 0.5205, 0.2982], ["Y", 0.3394, 0.9522, 0.4326], ["Sc", 0.7114, 0.1747, 0.8012], ["O", 0.717, 0.4735, 0.5775], ["O", 0.2058, 0.0933, 0.2501], ["O", 0.5101, 0.7485, 0.2529], ["Sc", 0.1141, 0.9447, 0.2813], ["Sc", 0.1546, 0.3321, 0.9025], ["N", 0.731, 0.2986, 0.1661], ["Sc", 0.7901, 0.1524, 0.2894], ["O", 0.4509, 0.2897, 0.1886], ["N", 0.225, 0.5891, 0.5566], ["Sc", 0.8327, 0.4486, 0.1742], ["N", 0.291, 0.9559, 0.8024], ["O", 0.1019, 0.5987, 0.0482], ["N", 0.3075, 0.8192, 0.561], ["N", 0.0645, 0.9151, 0.4469], ["Y", 0.4299, 0.2076, 0.7603], ["Sc", 0.7797, 0.2975, 0.562], ["O", 0.9468, 0.4123, 0.5527], ["O", 0.7763, 0.9567, 0.2897], ["N", 0.737, 0.0949, 0.9713], ["Y", 0.966, 0.0527, 0.5619], ["Y", 0.1317, 0.0712, 0.8249], ["Y", 0.1192, 0.4727, 0.1904], ["O", 0.9212, 0.8172, 0.9558], ["O", 0.8238, 0.1642, 0.6708], ["O", 0.4985, 0.0036, 0.0762], ["Y", 0.5877, 0.3716, 0.2937], ["Sc", 0.5356, 0.1311, 0.4465], ["N", 0.2027, 0.338, 0.3863], ["O", 0.2427, 0.2196, 0.8043], ["O", 0.8844, 0.2029, 0.4341], ["O", 0.8742, 0.6228, 0.7371], ["O", 0.8287, 0.5798, 0.0529], ["Sc", 0.3818, 0.4003, 0.0541], ["O", 0.7762, 0.3383, 0.8843], ["Sc", 0.446, 0.9308, 0.715], ["Sc", 0.29, 0.4931, 0.4175], ["O", 0.4046, 0.0788, 0.6026], ["Sc", 0.6339, 0.948, 0.9207], ["N", 0.6278, 0.2798, 0.4634], ["Sc", 0.1616, 0.732, 0.445], ["O", 0.9873, 0.6694, 0.4813], ["O", 0.2612, 0.839, 0.2965], ["O", 0.1481, 0.9814, 0.0157], ["Y", 0.1996, 0.6004, 0.8823], ["O", 0.2072, 0.3057, 0.0967], ["O", 0.0703, 0.4651, 0.8168], ["Y", 0.4793, 0.6708, 0.8846], ["O", 0.9565, 0.4436, 0.3062], ["O", 0.8286, 0.9108, 0.573], ["O", 0.5393, 0.9473, 0.4326], ["N", 0.9205, 0.1217, 0.1663], ["Y", 0.0479, 0.5582, 0.6408], ["O", 0.5157, 0.5417, 0.7176], ["N", 0.9941, 0.8409, 0.2099], ["Sc", 0.5935, 0.6414, 0.3662], ["O", 0.6716, 0.6054, 0.8747], ["O", 0.6071, 0.1157, 0.2776], ["Sc", 0.0285, 0.3086, 0.4391], ["O", 0.3266, 0.6969, 0.774], ["O", 0.3846, 0.3272, 0.6037], ["N", 0.7217, 0.7168, 0.4636], ["Y", 0.5957, 0.9195, 0.2334], ["O", 0.4903, 0.5249, 0.0108], ["Y", 0.8969, 0.8285, 0.3949], ["Y", 0.0809, 0.7864, 0.0518], ["O", 0.1047, 0.1847, 0.5585]]}, "run_times": ["r²SCAN and HSE06 on the channel's crystal in our DFT code (4 atoms): 11 s on 16 vCPUs (Intel Xeon).", "melt, quench and vibrations of the glass with PET-MAD, 6 runs (104 atoms): 1,481 to 5,841 s each on 4 vCPUs (AMD EPYC).", "r²SCAN relaxation of the glass in our DFT code, 6 runs (104 atoms): 100 to 477 s each on 16 vCPUs (AMD EPYC).", "levels of the glass in our DFT code, once with HSE06 and twice with dielectric-dependent PBE0, 6 runs (104 atoms): 223 to 449 s each on 16 vCPUs (AMD EPYC, Intel Xeon).", "melt and quench of the insulator on the channel with PET-MAD, 10 runs (285 atoms): 625 to 1,804 s each on 16 vCPUs (AMD EPYC, Intel Xeon).", "r²SCAN relaxation of the stack in our DFT code, 10 runs (375 atoms): 443 to 846 s each on 16 vCPUs (Intel Xeon)."]}